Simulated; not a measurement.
{"formula": "Ba2Pd12Bi7", "space_group": "P-3", "property": "orbital make-up of the electronic states", "method": {"name": "r²SCAN, with Löwdin's projections of the states", "program": "our DFT code", "known_error": "In our tests on 61 crystals, our DFT code and VASP agreed within 0.05 eV on a centre and 1 point on a share nine times in ten, but another choice of orbitals often changes a share by 10 to 60% of itself, and typically moves a centre by 0.1 eV, or by 0.3 for an early metal's d and 0.7 for a metal's p."}, "notes": ["Our DFT code projects the states on free atoms' orbitals, made orthogonal by Löwdin's method, and our own script averages over energy, so counts and shares are approximate.", "A shell's centre is the mean energy of the middle 80% of its filled states, over all its element's atoms, and its marks are the means around their 10% and 90% points. Its count includes its share of the bonds, so a formally empty shell has one too.", "Energies are from the Fermi level, and states are counted down to −12 eV, or −17 for Ba 5p, Bi 6s and Bi 6p. A shell may have gaps between its marks, so its centre is a mean and needn't be a level. Weight in a distant band can pull a mark far out, and the centre too.", "Densities of states are of both spins, and are converged to about 5%, except beside narrow peaks and in dips. Those at the Fermi level are averaged over about 0.1 eV, so beside a steep edge they take in its tail.", "The rest of the states lies in shells that aren't named, such as most elements' outer s, or in no orbital, as between the atoms. Most metals' empty p shells aren't projected on, so their neighbours' counts and shares take in part of that weight.", "The empty d shell of Ba is projected on for the shares, and not for the counts.", "The d shell of Ba is wide enough to take in part of the neighbours' states, so its weight at the Fermi level can be too high.", "These states are calculated without spin–orbit coupling, which would split Ba 5p and Bi 6p."], "values": {"filled_shells": {"Ba 5p": {"electrons_per_atom": 6.0, "centre_eV": -13.67, "lower_mark_eV": -13.8, "upper_mark_eV": -13.0}, "Pd 4d": {"electrons_per_atom": 9.4, "centre_eV": -2.73, "lower_mark_eV": -4.3, "upper_mark_eV": -1.3}, "Bi 6s": {"electrons_per_atom": 1.8, "centre_eV": -11.19, "lower_mark_eV": -12.0, "upper_mark_eV": -5.4}, "Bi 6p": {"electrons_per_atom": 3.4, "centre_eV": -3.24, "lower_mark_eV": -5.1, "upper_mark_eV": -0.5}}, "states_at_the_fermi_level_per_eV_per_atom": 0.51, "mean_states_per_eV_per_atom_in_ranges_from_the_fermi_level": {"−1.5 to 0 eV": 0.7, "−0.3 to 0 eV": 0.53, "0 to 0.3 eV": 0.4, "0 to 1.5 eV": 0.39}, "shares_at_the_fermi_level_percent": {"Bi 6p": 42, "Pd 4d": 38, "Ba 5d": 9, "Bi 6s": 2, "the rest": 9}, "states_at_the_fermi_level_per_eV_per_atom_of_its_element": {"Ba 5d": 0.49, "Pd 4d": 0.33, "Bi 6s": 0.034, "Bi 6p": 0.64}}, "structure": {"cell": {"a": 10.606, "c": 4.79}, "sites": [["Ba", "2d", "1/3", "2/3", 0.283], ["Pd", "6g", 0.0574, 0.4331, 0.6965], ["Pd", "6g", 0.1215, 0.8735, 0.3289], ["Bi", "1a", 0, 0, 0], ["Bi", "6g", 0.0956, 0.7049, 0.8069]], "relaxed_in": "r²SCAN", "starting_structure": "a calculated one from the Alexandria database"}, "ground_state": {"method": "r²SCAN", "program": "our DFT code", "energy_above_hull_meV_per_atom": 32, "magnetic_order": "none"}, "notes_on_the_results": {"notes": ["Within 1.5 eV of the Fermi level the density of states, per eV and atom and averaged over about 0.1 eV, is highest (1.10) at −1.40 eV. Within 1.5 eV of the Fermi level it is lowest (0.29) at the upper end of that range."]}, "run_times": {"this_property": ["Our DFT code, r²SCAN single point with density of states, 2 runs (21 atoms, 128 k-points, 686-point k-mesh for the density of states): 2.3 min each on 16 vCPUs (Intel Xeon).", "Of these, the runs added for the analysis of the shells (methods run: r²SCAN) used 37 vCPU-minutes.", "Of these, the runs added for the analysis of the Fermi level (methods run: r²SCAN) used 37 vCPU-minutes.", "A calculation may also rest on runs that weren't added for it."]}}